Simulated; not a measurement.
{"property": "capture of carriers at a defect's level", "host": "4H-SiC", "formula": "SiC", "space_group": "P6_3mc", "defect": "Ga on a site of Si next to Si on a site of C", "symbol": "Ga_Si–Si_C", "level": "(0/-1)", "lies_on": "the hexagonal site of Si and the quasi-cubic site of C", "series": ["Capture at the levels of Ga_Si–Si_C in 4H-SiC", "Capture at the (0/-1) level of Ga_Si in 4H-SiC, alone and with a neighbouring defect", "Capture at the (0/-1) level of Si_C in 4H-SiC, alone and with a neighbouring defect"], "method": "Every value is calculated by DFT, and not measured, in our plane-wave PAW DFT code. Each is under its method's name: the screened hybrid HSE06; DD-r²SCAN, which is r²SCAN with a share of 1/ε∞ = 0.151 of unscreened exact exchange; the middle-range hybrid HISS; or plain r²SCAN, whose gap is too narrow. The cell has 160 sites, on r²SCAN's lattice, with a shifted 2×2×2 k-mesh and smooth cutoffs centred on 390 eV (HSE06, DD-r²SCAN, HISS and r²SCAN). Each charge's start came from a search of many sites, shapes and spins in r²SCAN and HSE06, on an earlier build. HSE06 relaxed those starts. To find two states that a downhill path joins, one charge's structure is then given the other charge and relaxed. Each method relaxed both states at those spins, and followed each along the line through the minima, with closed shells kept unpolarised. Lower electronic states were searched for at both minima's structures, and not at the other points. The points take a looser SCF tolerance than the default, which moved a test's energy by under 0.2 meV. Where the carrier leaves its orbital on the defect, the difference of the two curves is extended as a straight line. Levels have Kumagai and Oba's correction (Phys. Rev. B 89, 195205), and count from that method's own band edges. The ions beyond the cell are added, as a second vibration that a point charge displaces, to the relaxation energies, Huang–Rhys factors, light, barriers and cross-sections. Cross-sections follow Alkauskas, Yan and Van de Walle (Phys. Rev. B 90, 075202), on each method's anharmonic curves. All take HSE06's electron–phonon coupling with the bands within 26 meV of the edge, uncorrected for the cell's charge, and a point charge's Sommerfeld factor at HSE06's harmonic mean mass. That analysis is by our own code. There is no spin–orbit coupling, dispersion term, vibrational entropy or narrowing of the gap by vibrations.", "lab_check": {"result": "This kind missed most of the marks that were set before it was compared with measurements. Only its levels passed. The figures are HSE06's, mostly for Si, Ge and GaN, and no gate oxide or silicon nitride was checked.", "levels": "Passed in HSE06 and DD-r²SCAN, and missed in the other two. 55 of 57 were found, and missed by 0.13 eV on average (10% of the gap), and by up to 0.67. DD-r²SCAN's missed by 0.13, HISS's by 0.18 and r²SCAN's by 0.28. Differences within a host missed by 0.14 eV, which is 90% of their mean size, though those over 0.2 eV had the right sign in 93% of pairs. The only three in oxides (Ga₂O₃ and ZnO) were all about 0.4 eV too shallow (34 to 71% of their depth). HSE06's gaps of GaN and AlN are 8% too narrow, and the other hybrids' 5 to 16% too wide. Oxides' gaps may be further off.", "relaxation_energies": "Missed. 20 were too large by 0.17 eV on average (53% of the measured mean), as an offset and not a factor, and the other hybrids' were larger still. In GaN about 0.07 eV of that comes from how the measured ones are defined. Changes within a host were good to 28%, and those over 0.1 eV had the right sign in 96% of pairs. Ten phonon energies were 37% too low, largely as they leave out the ions beyond the cell.", "light": "Missed. All 16 energies were too low, by 0.45 eV on average (17%; DD-r²SCAN's missed by 12% and HISS's by 11%) and by up to 1.3 in ZnO, though changes over 0.2 eV within a host all had the right sign. Ten widths in GaN were within 11% on average, but their order was unreliable.", "cross_sections": "Missed badly. 30 of 44 got a value. The 16 that release under three times their relaxation energy were off by a median factor of 10, and by up to 10⁵. The other 14 were off by a median factor of about 6,000, and by up to 10¹⁰ or more, nearly all too low, as were all 7 at attractive centres.", "barriers": "Missed. The cross-sections' own had a value for only 11, which missed by 0.02 eV on average, or as much as their size. Of the 16 classical barriers on the curves, 8 were under 0.1 eV, and the rest were 0.12 to 2.3 eV. So a high barrier or a small cross-section here doesn't show that the real capture is slow."}, "known_error": "A random sample, of 69 levels of 25 defects, was repeated in HSE06 in a cell about twice as large, at one k-point. In gaps over 2 eV the levels moved by 0.3% of the gap on average, the relaxation energies by 1.5% of their mean and the barriers by 5% of theirs. In narrower gaps those were 1.3%, 7% and 27%, the last mostly in a few cases. Cross-sections typically moved under twofold, but at worst by over 10⁵ (in Ge). By the later, fuller set of those repeats, about one in nine distances between the minima, and one in seven Huang–Rhys factors, moved by 10% or more. Searching 26 crossings in all coordinates changed their barriers by about 20% of their mean, and lowered 5 by over 0.1 eV. In a small cell, VASP's HSE06 repeated 172 sums of the two relaxation energies to 0.3% of their mean in the wider gaps, and to 0.5% in the narrower. In one more it ended in another electronic state, and was 55% higher. A barrier that rests on an extended curve is rough. Searching 61 defects again, with three times the random moves, found a lower state at 7 of their 183 stable charges (4%).", "definitions": "Q is the mass-weighted distance along the straight line from the higher charge's minimum (x = 0) to the lower's (x = 1). A charge's relaxation energy is its energy at the other's structure above its own minimum. Its phonon energy is from the cell's curvature along Q about that minimum, and its Huang–Rhys factor counts the phonons in its relaxation. A barrier on the curves is the least classical energy at which the two states meet, with the carrier at its band's edge. Tunnelling or a crossing off the line can make a real activation energy far lower, and a repulsive centre's field adds to it. Marcus's is (released − λ)²/4λ, for the mean relaxation energy λ, where the two are within twofold. A capture is inverted if it releases more than the final charge's relaxation energy. Light's energies are vertical ones, between the level and that band's edge. They're given where they lie in the gap and both charges keep the carrier on the defect, and don't show that it glows. A width is at half height, for a Gaussian. It takes one vibration along the line for all those in the cell, and so is narrower than they would give wherever soft and stiff ones both take part. A cross-section is for direct capture by many phonons alone, into one final structure, and is the coefficient over √(3kT/m), with the density-of-states mass. It leaves out capture through excited or hydrogen-like states, other vibrations, Auger capture and light, so a real one can be far larger. The carrier is taken to be in its band, though many oxides trap holes by themselves. A host's atom between the sites, with an empty site beside it, has sometimes just swung aside by about 1 Å, with its bonds whole. A small v is a vacancy.", "notes_with_values_in_HSE06_unless_they_name_another_method": ["Some of these results are doubtful; see the notes after them."], "band_gap_eV": {"HSE06": 3.14, "DD-r²SCAN": 3.5, "HISS": 3.68, "r²SCAN": 2.61}, "level_above_valence_band_eV": {"HSE06": 1.42, "DD-r²SCAN": 1.55, "HISS": 1.67, "r²SCAN": 1.08}, "distance_between_the_minima_u½Å": {"HSE06": 0.87, "DD-r²SCAN": 0.87, "HISS": 0.92, "r²SCAN": 0.81}, "longest_move_of_an_atom_Å": {"HSE06": 0.06, "DD-r²SCAN": 0.06, "HISS": 0.07, "r²SCAN": 0.05}, "part_of_each_relaxation_energy_from_ions_beyond_the_cell_eV": 0.09, "states": [{"charge": 0, "net_spin_μB": 1, "structure_in_HSE06": "One Ga lies 0.36 Å from a 4-fold site of Si, with 3 C at 1.95 Å and 1 Si at 2.30 Å. One Si lies on a 4-fold site of C, with 3 Si at 2.16 Å and 1 Ga at 2.30 Å. Those two atoms are 2.30 Å apart.", "relaxation_energy_eV": {"HSE06": 0.35, "DD-r²SCAN": 0.36, "HISS": 0.4, "r²SCAN": 0.32}, "phonon_energy_meV": {"HSE06": 53, "DD-r²SCAN": 54, "HISS": 54, "r²SCAN": 53}, "Huang_Rhys_factor": {"HSE06": 5.7, "DD-r²SCAN": 5.8, "HISS": 6.4, "r²SCAN": 5.0}}, {"charge": -1, "net_spin_μB": 0, "structure_in_HSE06": "One Ga lies 0.31 Å from a 4-fold site of Si, with 3 C at 1.98 Å and 1 Si at 2.19 Å. One Si lies on a 4-fold site of C, with 3 Si at 2.14 Å and 1 Ga at 2.19 Å. Those two atoms are 2.19 Å apart.", "relaxation_energy_eV": {"HSE06": 0.37, "DD-r²SCAN": 0.38, "HISS": 0.42, "r²SCAN": 0.34}, "phonon_energy_meV": {"HSE06": 57, "DD-r²SCAN": 58, "HISS": 59, "r²SCAN": 58}, "Huang_Rhys_factor": {"HSE06": 5.7, "DD-r²SCAN": 5.8, "HISS": 6.4, "r²SCAN": 5.1}}], "electron_capture": {"reaction": "Ga_Si–Si_C(0) + e⁻ → Ga_Si–Si_C(-1)", "centre": "neutral", "energy_released_eV": {"HSE06": 1.72, "DD-r²SCAN": 1.95, "HISS": 2.01, "r²SCAN": 1.53}, "Marcus's_barrier_eV": {"HSE06": 1.28, "DD-r²SCAN": 1.68, "HISS": 1.58, "r²SCAN": 1.1}, "emitted_light_eV": {"HSE06": 1.35, "DD-r²SCAN": 1.57, "HISS": 1.59, "r²SCAN": 1.19}, "its_width_at_0_K_eV": {"HSE06": 0.38, "DD-r²SCAN": 0.39, "HISS": 0.41, "r²SCAN": 0.37}, "absorbed_light_that_frees_the_carrier_eV": {"HSE06": 2.08, "DD-r²SCAN": 2.31, "HISS": 2.41, "r²SCAN": 1.85}, "doubts_on_the_cross_section": "In HSE06 the capture releases over three times its relaxation energy, where one vibration gives far too little, and other routes usually take over.", "direct_multiphonon_cross_section_at_300_K_cm²": {"HSE06": 1.6e-23, "DD-r²SCAN": "under 1e-24", "HISS": "under 1e-24", "r²SCAN": 1.8e-22}, "in_HSE06": {"coupling_eV_per_u½Å": 0.0062, "coupling_taken_at": "Ga_Si–Si_C(-1)", "Sommerfeld_factor_at_300_K": 1.0, "coefficient_at_300_K_cm³_per_s": 3.2e-16, "cross_section_cm²": {"150 K": 8.8e-24, "450 K": 5.2e-23}, "its_activation_energy_near_300_K_eV": 0.05}}, "hole_capture": {"reaction": "Ga_Si–Si_C(-1) + h⁺ → Ga_Si–Si_C(0)", "centre": "attractive", "energy_released_eV": {"HSE06": 1.42, "DD-r²SCAN": 1.55, "HISS": 1.67, "r²SCAN": 1.08}, "barrier_rests_on_an_extended_curve_in": "DD-r²SCAN, HISS and r²SCAN", "Marcus's_barrier_eV": {"HSE06": 0.77, "DD-r²SCAN": 0.94, "HISS": 0.97, "r²SCAN": 0.43}, "emitted_light_eV": {"HSE06": 1.06, "DD-r²SCAN": 1.19, "HISS": 1.27, "r²SCAN": 0.76}, "its_width_at_0_K_eV": {"HSE06": 0.37, "DD-r²SCAN": 0.37, "HISS": 0.39, "r²SCAN": 0.35}, "absorbed_light_that_frees_the_carrier_eV": {"HSE06": 1.79, "DD-r²SCAN": 1.93, "HISS": 2.09, "r²SCAN": 1.42}, "doubts_on_the_cross_section": "In HSE06 the capture releases over three times its relaxation energy, where one vibration gives far too little, and other routes usually take over. An attractive centre often captures much faster through its hydrogen-like states.", "direct_multiphonon_cross_section_at_300_K_cm²": {"HSE06": 1.6e-18, "DD-r²SCAN": 1.8e-19, "HISS": 8.8e-20, "r²SCAN": 1.1e-16}, "its_range_among_the_hybrids_in_decades": 1.3, "in_HSE06": {"coupling_eV_per_u½Å": 0.044, "coupling_taken_at": "Ga_Si–Si_C(0)", "Sommerfeld_factor_at_300_K": 13.0, "coefficient_at_300_K_cm³_per_s": 1.4e-11, "cross_section_cm²": {"150 K": 1.8e-18, "450 K": 2.4e-18}, "its_activation_energy_near_300_K_eV": 0.01}}, "agreement_between_methods": {"the_level_lies": {"in the gap's lower half": "HSE06, DD-r²SCAN, HISS and r²SCAN"}, "the_lower_barrier_on_the_curves_is": {"the hole's": "HSE06, DD-r²SCAN, HISS and r²SCAN"}, "the_electron's_capture_is": {"inverted": "HSE06, DD-r²SCAN, HISS and r²SCAN"}, "the_hole's_capture_is": {"inverted": "HSE06, DD-r²SCAN, HISS and r²SCAN"}, "range_of_λ_among_the_hybrids_as_percent_of_its_mean": 12}, "atoms_in_HSE06": {"orbital_that_takes_the_carrier": "By Löwdin's projections at x = 0.5 and one k-point, which can make like atoms differ, it has 36% on Si1 (mostly p), 17% on Ga1 (mostly p), 6% on C3 (mostly p) and 5% on C2 (mostly p), and 3% on the half of the atoms that is furthest from the defect.", "bonds_and_near_distances_that_change_most_Å_from_0_to_-1": ["Ga1–Si1 2.295 → 2.189", "Si5–C3 1.860 → 1.823", "Si6–C2 1.861 → 1.827", "C1–Ga1 1.951 → 1.981", "C2–Ga1 1.952 → 1.979", "C3–Ga1 1.954 → 1.978"], "columns": "atom | place at x = 0, in Å from the defect's middle | move to x = 1, in Å | moments at x = 0 and 1, in μB | Bader charges likewise", "nearest_atoms": ["Ga1 | 0.00 1.07 0.40 | 0.00 -0.05 -0.02 | 0.17 0.00 | 1.07 1.00", "Si1 | 0.00 -1.07 -0.40 | 0.00 0.04 0.02 | 0.30 0.00 | 1.29 1.26", "C1 | 0.00 0.74 2.32 | 0.00 0.03 0.02 | 0.04 0.00 | -2.59 -2.64", "C2 | 1.67 1.69 -0.41 | 0.01 0.04 0.01 | 0.05 0.00 | -2.58 -2.65", "C3 | -1.66 1.68 -0.41 | -0.01 0.04 0.01 | 0.06 0.00 | -2.58 -2.65", "Si2 | 0.00 -1.01 -2.56 | 0.00 -0.03 0.04 | 0.03 0.00 | 2.71 2.67", "Si3 | -1.77 -2.03 0.38 | 0.03 -0.02 -0.03 | 0.03 0.00 | 2.66 2.62", "Si4 | 1.77 -2.02 0.38 | -0.04 -0.02 -0.03 | 0.03 0.00 | 2.66 2.63", "Si5 | -1.57 3.41 0.26 | 0.00 0.00 0.00 | 0.02 0.00 | 2.86 2.87", "Si6 | 1.57 3.42 0.26 | 0.00 0.01 0.00 | 0.02 0.00 | 2.86 2.87"], "Bader_electrons_on_no_atom_in_the_whole_cell": [2.84, 3.0]}, "curves_in_HSE06": {"columns": "x | Q in u½Å | the cell's energy in eV above its own minimum, of Ga_Si–Si_C(0) | of Ga_Si–Si_C(-1). Brackets mark a point that the curve leaves out, as one charge's electrons are changing their state there or before it, and a dash one that wasn't obtained.", "points": ["-3.34 | -2.90 | 2.585 | 4.463", "-2.41 | -2.09 | 1.389 | 2.911", "-1.55 | -1.35 | 0.591 | 1.706", "-0.74 | -0.64 | 0.136 | 0.821", "0.00 | 0.00 | 0.000 | 0.283", "0.25 | 0.22 | 0.016 | 0.161", "0.50 | 0.43 | 0.065 | 0.072", "0.75 | 0.65 | 0.147 | 0.018", "1.00 | 0.87 | 0.264 | 0.000", "1.69 | 1.47 | 0.770 | 0.147", "2.39 | 2.07 | 1.562 | 0.613", "3.07 | 2.67 | (2.484) | 1.415", "3.76 | 3.27 | – | 2.618"]}, "host_crystal": {"primitive_cell_Å": ["3.0779 0.0000 0.0000", "-1.5390 2.6655 0.0000", "0.0000 0.0000 10.0772"], "supercell_matrix": [[0, 4, 0], [2, -1, -1], [-5, -2, 0]], "nearest_image_Å": 12.3, "means_over_directions_in_r²SCAN": {"optical_permittivity": 6.64, "static_permittivity": 10.0, "mean_longitudinal_optical_phonon_meV": 121}, "masses_of_one_band_and_valley_in_HSE06": {"electron": {"density_of_states": 0.35, "harmonic_mean": 0.34}, "hole": {"density_of_states": 1.6, "harmonic_mean": 0.68}}}, "notes_on_the_results": {"notes_with_values_in_HSE06_unless_they_name_another_method": ["In the search for starts this pair at -1 lay above its separated parts at every Fermi level, so there it isn't bound, and would last only while they can't move."]}, "run_times": ["HSE06 relaxation and search for lower electronic states in our DFT code, 3 runs (160 atoms): 21 to 32 s each on one H100.", "HSE06 in our DFT code: both charges' relaxations, the points of both curves, and the searches for lower electronic states (160 atoms): 204 s on one H100.", "HSE06 relaxation of the perfect supercell, and band edges in the primitive cell, in our DFT code (160 atoms): 12 s on one H200.", "HSE06 electron–phonon couplings with the band edges in our DFT code (160 atoms): 92 s on one H100.", "DD-r²SCAN in our DFT code: both charges' relaxations, the points of both curves, and the searches for lower electronic states (160 atoms): 191 s on one H100.", "DD-r²SCAN relaxation of the perfect supercell, and band edges in the primitive cell, in our DFT code (160 atoms): 15 s on one H100.", "HISS in our DFT code: both charges' relaxations, the points of both curves, and the searches for lower electronic states (160 atoms): 200 s on one H100.", "HISS relaxation of the perfect supercell, and band edges in the primitive cell, in our DFT code (160 atoms): 33 s on one H200.", "r²SCAN in our DFT code: both charges' relaxations, the points of both curves, and the searches for lower electronic states (160 atoms): 765 s on 32 vCPUs (AMD EPYC 9755).", "r²SCAN relaxation of the perfect supercell, and band edges in the primitive cell, in our DFT code (160 atoms): 17 s on 32 vCPUs (AMD EPYC)."]}